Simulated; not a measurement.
{"formula": "FeV2O4", "space_group": "Fd-3m", "property": "the elastic constants, and the bulk, shear and Young's moduli", "method": {"name": "small strains, starting from the crystal as relaxed in revPBE+D3", "program": "our DFT code", "run_in": "revPBE+D3", "as_run": ["Our DFT code strained the relaxed crystal, in revPBE+D3."], "in_general": "The cell is strained slightly along each independent direction, its atoms are relaxed, and the elastic constants are read from the stresses, in the ground state's own method and magnetic order. The moduli are Hill's means for a dense polycrystal at 0 K. They say how a perfect crystal gives at first, and nothing of when it yields or breaks. Our DFT code, VASP or ABINIT gives the forces and stresses, and our own scripts fit the constants to them. Outside our DFT code they also relax the atoms, and they correct VASP's stress for its cutoff.", "caveats": ["The ground state's runs didn't search the filling of the open d or f shell, so a state of lower energy, perhaps with a gap, may have been missed."]}, "notes": ["Our DFT code strained the relaxed crystal, in revPBE+D3."], "caution": "Some of these results are doubtful; see the notes after them.", "structure": {"origin_choice": 2, "cell": {"a": 8.343}, "sites": [["Fe", "8a", 0.125, 0.125, 0.125], ["V", "16d", 0.5, 0.5, 0.5], ["O", "32e", 0.2583, 0.2583, 0.2583]], "relaxed_in": "revPBE+D3", "starting_structure": "a measured one from the Crystallography Open Database"}, "values": {"bulk_modulus_in_GPa": null, "shear_modulus_in_GPa": null, "Young's_modulus_in_GPa": null}, "notes_on_the_results": {"notes": ["Stiffness: no reliable result. A strained cell lies 1.2 meV per atom lower than it would if its stress were linear in the strain, so the stresses give no reliable elastic constants. That can happen where a strain lets an open shell's orbitals or spins settle into another state, or where the crystal is near an instability.", "A linear fit to the stresses all the same gives, in GPa, C₁₁ = 298, C₁₂ = 242, C₄₄ = 48.9 (atoms relaxed under strains of about 2%). Hill's mean of those gives a bulk modulus of 261 GPa and a shear modulus of 38.9 GPa. These numbers may be far off, and don't count as results."], "on_the_method": {"caveats": ["D3's coefficients change steeply with this crystal's size, which may have given it a false cell, energy, modulus or magnetic order."]}}, "run_times": {"this_calculation": ["Our DFT code, revPBE+D3 relaxation in a fixed cell for the elastic constants, 3 runs (14 atoms, 12×12×12 k-mesh, spin-polarised): from 12 s (1 step) to 3.0 min (5 steps) on 16 vCPUs (AMD EPYC), summing to 5.5 min."]}}